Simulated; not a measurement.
{"formula": "YGe2", "space_group": "Cmmm", "property": "thermal expansion", "method": {"name": "the quasi-harmonic approximation to first order (Grüneisen's relation), by finite displacements in r²SCAN", "program": "The DFT code for the forces and stresses, with our own scripts for the phonons and their sums", "known_error": "In our test of r²SCAN on 24 metals, mostly elements, which left out unsettled results, the mean coefficient near 300 K was typically 10% from the measured one, and nine in ten were within 27%."}, "notes": ["Wavevectors q are in the reciprocal axes of the conventional cell. After ≡ comes the shortest equivalent one."], "caution": "The crystal's structure or ground state is in some doubt; see the notes after the results.", "values": {"mean_linear_expansion_at_300_K_1e-6_per_K": null}, "structure": {"cell": {"a": 4.058, "b": 31.91, "c": 3.956}, "sites": [["Y", "4i", 0, 0.4298, 0], ["Y", "4j", 0, 0.3125, 0.5], ["Ge", "2a", 0, 0, 0], ["Ge", "2c", 0.5, 0, 0.5], ["Ge", "4i", 0, 0.1479, 0], ["Ge", "4i", 0, 0.2271, 0], ["Ge", "4j", 0, 0.0995, 0.5]], "relaxed_in": "r²SCAN", "starting_structure": "a calculated one from the Materials Cloud three-dimensional crystals database, as copied in the data set Massive Atomic Diversity"}, "ground_state": {"method": "r²SCAN", "program": "dft", "energy_above_hull_meV_per_atom": 75, "magnetic_order": "none"}, "notes_on_the_results": {"notes": ["The expansion isn't settled, since its modes vary too much over the zone: a set of wavevectors and a finer one give mean linear coefficients of 14.7 and 14.2 × 10⁻⁶/K, and differ by up to 8.4 along an axis. The numbers that follow may be far off, and aren't counted as results. The phonons are frozen waves at 9 special wavevectors, in supercells of up to 48 atoms, with the crystal pulled and pushed by up to 0.8%. As a check, a set that samples the zone more coarsely (4 special wavevectors, in supercells of up to 24 atoms) gives a mean coefficient of 14.7 × 10⁻⁶/K and a mean Grüneisen parameter of 1.72, both at 300 K. Along an axis the two sets' coefficients differ by up to 8.4 × 10⁻⁶/K. Both sets were chosen by the learned potential PET-MAD, which gives 13.5 × 10⁻⁶/K for the mean coefficient at 300 K, on a structure that the potential relaxed and DFT didn't.", "At 300 K the mean linear coefficient is 14.2 × 10⁻⁶/K: 29.9 along a, −4.9 along b and 17.7 along c. The mean coefficient is 10.6 at 100 K, 13.5 at 200 K, 14.5 at 400 K and 14.7 at 500 K. By 700 K its length along an axis has changed by over 1.7%, beyond which this first-order theory isn't trusted. At face value, and if the crystal stays solid, it gives 14.9 at 700 K, 15.0 at 1000 K, 15.2 at 1300 K and an average of 14.8 from 300 to 1000 K, which isn't counted as a result. The modes and the stiffness are kept as at 0 K, so above 300 K a real crystal's coefficient usually rises further than these do.", "At 300 K the coefficient is the mean Grüneisen parameter, 1.67, times the heat capacity, 1.87 J/(K cm³), over three times the bulk modulus, 73.3 GPa by Reuss's bound, all at the volume that zero-point motion gives at 0 K. The first two multiply to the thermal pressure coefficient, by which the pressure rises at fixed volume: 3.13 MPa/K. The full quasi-harmonic approximation, which lets the crystal soften as it swells, gives 17.4 × 10⁻⁶/K, which is no surer. Here the full approximation takes each frequency as a straight line in the strain. In our test on seven cubic crystals, a fifth to a third of its rise over the first-order value came from that simplification.", "The lowest third of the modes, at 73 cm⁻¹ on average and with 68% of their kinetic energy on Ge, have a Grüneisen parameter of 1.56, and add 4.5 × 10⁻⁶/K to the mean coefficient. For the middle third (130 cm⁻¹, 61% on Ge) those are 1.65 and 4.7, and for the highest (197 cm⁻¹, 71% on Ge) 1.80 and 4.9. In the coarser set of wavevectors the parameters differ from these by up to 0.20, and the frequencies by up to 5%. The electrons add 0.1 × 10⁻⁶/K to the mean coefficient. Modes with a negative Grüneisen parameter cancel 3% of what the rest adds. In the coarser set that share is 6%.", "If the cell were held, the thermal pressure would grow by 4.04 along a, 2.31 along b and 3.89 along c, in MPa/K. The compliances that turn that into strain, at the volume of 0 K, are S₁₁ = 14.6, S₂₂ = 19.2, S₃₃ = 7.90, S₁₂ = −9.68, S₁₃ = −1.72 and S₂₃ = −2.63 per TPa.", "Zero-point motion changes the static crystal's volume by +0.43%, and warming to 300 K by a further +0.95%, which makes 21.64 Å³ per atom. That takes the bulk modulus from the static crystal's 74.8 GPa to 69.9. The heat capacity at 300 K is 24.2 J/(K·mol of atoms) at constant volume, and 24.7 at constant pressure. Of each, 0.2 is the electrons'.", "The calculated modes' frequencies follow, in cm⁻¹ at the volume of 0 K, with each one's Grüneisen parameter under an even pressure in brackets. At the zone-boundary point q = (1, 0, 0) ≡ (0, 1, 0), which stands for 6.2% of the zone: 12 (4.52), 17 (3.26), 28 (2.04), 30 (1.88), 36 (1.20), 39 (1.79), 51 (−1.06), 55 (2.69), 64 (2.05), 68 (1.86), 69 (2.32), 75 (1.64), 81 (3.06), 85 (1.94), 97 (2.66), 100 (1.29), 107 (2.12), 123 (2.25), 131 (1.46), 133 (1.70), 133 (1.53), 138 (2.09), 144 (1.80), 147 (1.79), 151 (1.71), 162 (0.84), 173 (1.68), 177 (1.76), 194 (2.20), 197 (1.41), 199 (2.15), 219 (1.52), 226 (2.16), 229 (1.55), 237 (1.45), 238 (1.43). At q = (1/4, 3/4, 0), which stands for 12.5% of the zone: 34 (1.16), 36 (1.49), 57 (1.74), 60 (3.46), 62 (1.92), 66 (1.76), 77 (−0.10), 78 (2.18), 85 (2.34), 85 (1.61), 89 (1.55), 91 (2.25), 96 (1.95), 101 (2.08), 105 (1.93), 109 (1.95), 115 (2.04), 120 (1.51), 122 (1.58), 138 (1.60), 142 (1.86), 142 (1.96), 145 (1.99), 150 (1.83), 161 (1.81), 170 (1.88), 176 (1.69), 181 (1.72), 181 (1.94), 191 (2.05), 200 (1.81), 214 (1.62), 227 (1.87), 229 (2.13), 234 (1.36), 236 (1.37). At q = (1/2, 1/2, 0), which stands for 6.2% of the zone: 48 (1.59), 49 (2.37), 69 (2.11), 74 (2.52), 88 (2.17), 89 (2.09), 93 (0.65), 94 (0.70), 99 (1.57), 105 (1.18), 109 (1.53), 111 (1.58), 111 (1.83), 113 (1.65), 113 (2.00), 128 (1.50), 134 (1.66), 134 (1.73), 135 (1.91), 136 (1.84), 143 (1.57), 144 (1.55), 146 (2.18), 154 (1.75), 155 (1.53), 168 (1.93), 180 (1.85), 184 (1.70), 186 (1.73), 192 (1.65), 197 (1.79), 197 (1.77), 2 × 222 (1.94), 232 (1.26), 232 (1.25). At q = (0, 1, 1/4), which stands for 12.5% of the zone: 33 (0.96), 56 (1.04), 63 (1.90), 64 (2.01), 66 (2.37), 73 (1.56), 74 (0.96), 78 (1.89), 79 (2.15), 79 (1.55), 84 (1.02), 94 (2.11), 100 (1.53), 101 (1.54), 105 (1.86), 105 (1.94), 119 (1.64), 121 (1.69), 128 (1.63), 131 (2.04), 140 (1.96), 143 (1.56), 144 (1.93), 151 (1.78), 158 (1.63), 164 (1.89), 171 (1.52), 184 (2.17), 186 (1.76), 193 (2.12), 194 (1.56), 208 (1.65), 218 (1.68), 224 (2.15), 231 (1.53), 235 (1.59). At q = (1/4, 3/4, 1/4), which stands for 25.0% of the zone: 35 (1.63), 52 (1.03), 63 (1.67), 68 (0.97), 70 (0.84), 74 (2.37), 80 (0.92), 83 (2.02), 86 (2.37), 92 (1.81), 96 (1.00), 97 (0.83), 104 (1.24), 111 (1.67), 115 (1.48), 119 (1.71), 132 (1.70), 132 (1.77), 135 (1.76), 137 (1.74), 140 (1.63), 148 (1.75), 152 (1.91), 155 (1.81), 157 (1.73), 161 (1.95), 172 (1.85), 183 (1.85), 188 (1.77), 189 (1.86), 190 (1.89), 203 (1.62), 216 (1.91), 226 (2.20), 232 (1.66), 234 (1.63). At q = (1/2, 1/2, 1/4), which stands for 12.5% of the zone: 46 (0.73), 47 (1.08), 63 (2.20), 73 (2.43), 77 (2.71), 79 (0.62), 90 (1.33), 91 (1.32), 99 (1.66), 102 (1.13), 103 (0.89), 104 (1.60), 112 (1.20), 113 (1.44), 118 (1.55), 122 (1.32), 122 (1.61), 131 (1.53), 132 (1.51), 147 (1.76), 148 (1.65), 152 (1.60), 154 (1.64), 157 (1.57), 170 (1.86), 173 (1.89), 174 (1.83), 176 (1.91), 182 (1.98), 2 × 193 (1.66), 197 (1.93), 214 (2.12), 215 (2.11), 232 (1.65), 233 (1.65). At q = (1, 0, 1/2) ≡ (0, 1, 1/2), which stands for 6.2% of the zone: 25 (−9.89), 32 (−3.32), 72 (1.33), 74 (2.88), 80 (2.40), 84 (1.96), 93 (1.61), 94 (2.21), 99 (1.94), 103 (1.51), 107 (1.66), 108 (0.93), 110 (2.11), 119 (2.06), 120 (0.42), 124 (1.93), 125 (2.07), 125 (1.59), 138 (1.81), 140 (1.88), 144 (1.81), 144 (1.67), 148 (1.44), 160 (2.22), 160 (2.06), 170 (1.35), 178 (1.89), 181 (2.00), 186 (1.85), 195 (1.94), 196 (1.57), 205 (1.06), 207 (1.08), 222 (2.25), 223 (1.68), 227 (1.82). At q = (1/4, 3/4, 1/2), which stands for 12.5% of the zone: 36 (−2.36), 42 (−2.57), 68 (2.24), 70 (2.68), 73 (1.63), 80 (1.24), 81 (0.92), 83 (2.66), 98 (2.04), 100 (1.54), 104 (1.25), 108 (0.78), 111 (1.50), 116 (1.75), 116 (1.50), 121 (2.00), 122 (1.37), 131 (1.74), 136 (1.59), 142 (1.44), 148 (1.58), 149 (1.74), 155 (1.57), 160 (1.62), 164 (1.88), 169 (1.76), 177 (2.02), 179 (2.22), 186 (2.13), 192 (1.83), 199 (2.31), 205 (1.17), 209 (1.16), 217 (2.28), 231 (1.89), 231 (1.96). At q = (1/2, 1/2, 1/2), which stands for 6.2% of the zone: 30 (14), 53 (−0.07), 54 (−0.39), 61 (−0.47), 64 (3.01), 65 (3.09), 76 (3.83), 79 (2.76), 80 (2.92), 95 (0.41), 106 (0.81), 109 (0.93), 109 (0.99), 112 (1.19), 113 (1.10), 116 (1.30), 128 (1.38), 136 (1.87), 137 (1.39), 144 (1.66), 146 (1.49), 153 (1.71), 154 (1.43), 154 (1.41), 157 (2.04), 174 (1.92), 175 (1.89), 184 (2.10), 189 (2.20), 194 (2.17), 207 (2.42), 208 (2.43), 209 (1.20), 209 (1.19), 233 (1.93), 234 (1.93).", "In DFT the crystal has no imaginary mode at the wavevectors that were calculated for these numbers, near the volume that zero-point motion gives it. The electrons are smeared by 0.25 eV, which can hide an instability that comes from states near the Fermi level. The crystal is stable throughout the zone in the learned potential PET-MAD, on a structure that the potential relaxed and DFT didn't. But in the learned potentials PET-OMAD and PET-OMat, which relax the structure in place of DFT, the crystal has imaginary modes of 44i and 30i cm⁻¹ at rest or under a slight strain. None of the distortions that DFT tried, which a separate search in learned potentials chose and which were frozen in with nothing relaxed, lowers its energy by as much as 0.3 meV per atom. If it has a very soft mode after all, so few wavevectors miss what that adds. In a metal the axes are much less sure than their mean. Left out are defects, melting and other changes of phase, and any anharmonicity beyond the modes' shift with strain.", "A separate calculation of its harmonic spectrum, by frozen waves, found no imaginary mode at its own wavevectors.", "The remaining notes are on the crystal's structure and ground state.", "Another structure of this formula, one built by analogy with a form of TmGe₂, in space group Cmcm, lies 42 meV per atom below the crystal."]}, "run_times": {"this_property": ["The learned potential PET-OMAD, relaxation, and quasi-harmonic phonons in supercells (12-atom unit cell): 92 s on 4 vCPUs (AMD EPYC).", "The learned potential PET-MAD, relaxation, and quasi-harmonic phonons in supercells (12-atom unit cell): 2.2 min on 4 vCPUs (AMD EPYC).", "The learned potential PET-OMat, relaxation, and quasi-harmonic phonons in supercells (12-atom unit cell): 93 s on 4 vCPUs (AMD EPYC).", "The learned potential PET-MAD, search for soft phonons and shears in small supercells, with nothing relaxed (12-atom unit cell, 6 irreducible q-points): 41 s on 4 vCPUs (AMD EPYC).", "The learned potential PET-OMat, search for soft phonons and shears in small supercells, with nothing relaxed (12-atom unit cell, 6 irreducible q-points): 36 s on 4 vCPUs (AMD EPYC).", "r²SCAN single point, 554 runs: from 11 s (12 atoms, 336 k-points) to 94 s (48 atoms, 32 k-points) on 16 vCPUs (AMD EPYC), summing to 6.9 h.", "r²SCAN single point, 26 runs (12 atoms, 224 k-points): from 20 s to 38 s (549 eV cutoff) on 4 vCPUs (AMD EPYC), summing to 12 min.", "Together these used 111 vCPU-hours."]}}